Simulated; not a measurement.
{"material": "ZrO2 with Al on 12.5% of the cation sites and compensating vacancies on 3.12% of the O sites, with the dopants clustered on neighbouring sites, stress-free", "wanted": "its permittivity, stiffness and piezoelectric constants", "series": ["ZrO2 with 4 Al on cation sites and 2 anion vacancies, in a cell of 32 formula units, stress-free: the dopants' arrangement changes", "ZrO2 with 4 X on cation sites and 2 anion vacancies, in a cell of 32 formula units, with the dopants clustered on neighbouring sites, stress-free: the element X changes"], "method": "Plane-wave PAW DFT in our DFT code, at 0 K, in a neutral periodic cell of 32 formula units, Zr28Al4O62, with a smooth cutoff centred at 570 eV (510 in HSE06). Structures were searched with the learned potential PET-MAD, and relaxed on the forces of r²SCAN+rVV10. Vacancies and guest anions are on the lowest sites that a search of each stress-free phase found. The search for the tetragonal phase leans against forms in which Hf and Zr lose their eighth bond, so such a form can lie lower. The cell's edges are relaxed and its angles held, but for the monoclinic one. Values in r²SCAN, PBEsol, LDA and HSE06 are each relaxed again in that functional, on its own lattice. Gaps are between the last filled and the first empty level on four k-points that include Γ, after a search for lower electronic states. Optical permittivities and Born charges are by perturbation theory, on k-points that our DFT code refines. The ions' harmonic response, the stiffness and the Berry phases are by finite differences on the k-point (¼, ¼, ¼), and in HSE06 on those four points.", "definitions": "Permittivities are relative and at fixed strain, stiffnesses are at fixed field, and piezoelectric constants are the proper ones. All are those of one domain, with no part from moving walls, hopping defects or a change of phase. Axes 1, 2 and 3 are x, y and z, which lie along or near each cell's a, b and c. In the polar phase a is the long axis, and c points along the polarisation as counted from the fluorite structure. The tetragonal phase has a cell like the fluorite's, and its fourfold axis is that of its largest shift, which is usually a. d33f is along c, with the plane across it clamped. A mean is a third of the trace. The effective polar frequency is that at which one vibration with all the Born charges' strength would give the ions' part of the permittivity. The shifts are means along axis 3, for a field or a strain along it, and linearity is tested only there. Coordinations are Hoppe's effective ones.", "known_errors": ["Mean errors of r²SCAN+rVV10 against measurements at room temperature, with marks that were set beforehand: monoclinic and polar fluorites' static permittivity, 17% on 4 values (mark 25%); bulk yttria-stabilised zirconia's static permittivity, 21% on 4 values (mark 20%) and 44% on 1 change with doping, which misses; doped tetragonal and cubic films' static permittivity, 41% on 6 values (mark 25%), which misses; yttria-stabilised zirconia's optical permittivity, 9% on 1 value (mark 10%).", "For HfO2 and its alloys alone, the sizes were off by these amounts: static permittivity −31 to +145% (8 values).", "For ZrO2 and its alloys alone, the sizes were off by these amounts: static permittivity −11 to +27% (6 values); optical permittivity +9% (1 value).", "Laboratories differ by up to about half on these permittivities. Stiffnesses, piezoelectric constants, strained films and uncompensated vacancies weren't checked against measurements.", "Against denser k-meshes, in one or two doped cells, the semilocal permittivities, stiffnesses and e33 moved by 0.2% at most, and the shears' e by under 2%, but the one k-point splits tetragonal HfO2's two equal principal values by up to 6%.", "In 16 polar cells VASP, along our DFT code's patterns of shifts, differed on average by 2.9% in the ions' part of ε33, 3.7% in e33 and 0.6% in C33.", "In 3 doped hafnias, the standard deviation between two or three quasi-random arrangements was 0 to 2% in the monoclinic phase's mean static permittivity, 1 to 5% in the polar one's, 18 to 39% in the tetragonal one's and 7 to 43% in e33.", "In 5 doped zirconias, the standard deviation between two or three quasi-random arrangements was 0 to 1% in the monoclinic phase's mean static permittivity, 1 to 10% in the polar one's, 2 to 7% in the tetragonal one's and 3 to 32% in e33."], "doubts": ["Some of these results are doubtful; see the notes after them."], "phases": {"polar orthorhombic (Pca2₁)": {"mean_static_permittivity": {"r²SCAN+rVV10": 29.0, "r²SCAN": 28.9, "PBEsol": 28.8, "LDA": 27.4, "HSE06": 26.9}, "static_permittivity_11_22_33": {"r²SCAN+rVV10": [20.4, 27.9, 38.8], "r²SCAN": [20.6, 27.5, 38.5], "PBEsol": [21.5, 29.0, 36.0], "LDA": [20.6, 27.1, 34.4], "HSE06": [19.9, 25.8, 35.1]}, "mean_optical_permittivity": {"r²SCAN+rVV10": 4.82, "r²SCAN": 4.79, "PBEsol": 5.25, "LDA": 5.25, "HSE06": 4.47}, "e33_C_per_m2": {"r²SCAN+rVV10": -2.67, "r²SCAN": -2.1, "PBEsol": -2.26, "LDA": -2.5, "HSE06": -1.88}, "e31_C_per_m2": {"r²SCAN+rVV10": -1.97, "r²SCAN": -1.48, "PBEsol": -1.65, "LDA": -1.07, "HSE06": -1.45}, "e32_C_per_m2": {"r²SCAN+rVV10": -2.91, "r²SCAN": -2.33, "PBEsol": -2.32, "LDA": -2.24, "HSE06": -1.98}, "e15_C_per_m2": {"r²SCAN+rVV10": -0.16, "r²SCAN": -0.09, "PBEsol": -0.14, "LDA": -0.04, "HSE06": -0.11}, "e24_C_per_m2": {"r²SCAN+rVV10": 0.54, "r²SCAN": 0.62, "PBEsol": 0.52, "LDA": 0.63, "HSE06": 0.54}, "d33_pm_per_V": {"r²SCAN+rVV10": -6.8, "r²SCAN": -6.2, "PBEsol": -5.1, "LDA": -6.2, "HSE06": -5.8}, "d31_pm_per_V": {"r²SCAN+rVV10": -7.0, "r²SCAN": -5.9, "PBEsol": -4.2, "LDA": -0.7, "HSE06": -6.0}, "d32_pm_per_V": {"r²SCAN+rVV10": -7.3, "r²SCAN": -6.8, "PBEsol": -4.8, "LDA": -5.0, "HSE06": -5.5}, "d15_pm_per_V": {"r²SCAN+rVV10": -4.2, "r²SCAN": -2.9, "PBEsol": -2.8, "LDA": -1.1, "HSE06": -4.1}, "d24_pm_per_V": {"r²SCAN+rVV10": 4.9, "r²SCAN": 8.1, "PBEsol": 6.3, "LDA": 7.7, "HSE06": 7.3}, "d33f_pm_per_V": {"r²SCAN+rVV10": -9.71, "r²SCAN": -8.97, "PBEsol": -7.21, "LDA": -7.31, "HSE06": -8.08}, "C11_C22_C33_GPa": {"r²SCAN+rVV10": [276, 336, 349], "r²SCAN": [272, 346, 356], "PBEsol": [270, 332, 339], "LDA": [282, 349, 345], "HSE06": [268, 358, 364]}, "C23_C13_C12_GPa": {"r²SCAN+rVV10": [94, 68, 98], "r²SCAN": [104, 73, 105], "PBEsol": [98, 72, 101], "LDA": [98, 74, 110], "HSE06": [106, 69, 104]}, "C44_C55_C66_GPa": {"r²SCAN+rVV10": [72, 40, 94], "r²SCAN": [70, 29, 88], "PBEsol": [68, 45, 90], "LDA": [71, 52, 96], "HSE06": [73, 26, 88]}, "Hill_bulk_and_shear_moduli_GPa": {"r²SCAN+rVV10": [155, 79], "r²SCAN": [161, 72], "PBEsol": [160, 79], "LDA": [167, 85], "HSE06": [162, 72]}, "gap_eV": {"r²SCAN+rVV10": 3.97, "r²SCAN": 4.01, "PBEsol": 3.52, "LDA": 3.52, "HSE06": 5.16}, "lattice_constants_A": {"r²SCAN+rVV10": [5.242, 5.011, 5.048], "r²SCAN": [5.265, 5.023, 5.063], "PBEsol": [5.227, 5.002, 5.036], "LDA": [5.172, 4.967, 4.996], "HSE06": [5.252, 5.01, 5.051]}, "what_explains_them_in_r²SCAN+rVV10": {"volume_per_cation_site_A3": 33.15, "density_g_per_cm3": 5.72, "by_element": {"Al": {"coordination": 4.9, "bond_A": 1.886, "bader_charge_e": 2.59, "mean_born_charge_e": 3.28, "shift_against_O_pm_per_MV_per_cm": 0.64, "shift_against_O_pm_per_percent_of_strain": -1.4}, "Zr": {"coordination": 6.5, "bond_A": 2.135, "bader_charge_e": 2.68, "mean_born_charge_e": 5.28, "shift_against_O_pm_per_MV_per_cm": 1.61, "shift_against_O_pm_per_percent_of_strain": -1.71}, "O": {"coordination": 3.2, "bond_A": 2.096, "bader_charge_e": -1.38, "mean_born_charge_e": -2.59}}, "largest_shear_stress_that_the_held_shape_leaves_GPa": 0.9, "anions'_mean_polar_shift_A": 0.223, "vacancies'_and_guest_anions'_sites": [{"what": "anion vacancy", "bonded_sites": ["Al", "Al", "Al", "Al"], "nearest_dopant_A": 2.1, "nearest_vacancy_A": 3.1}, {"what": "anion vacancy", "bonded_sites": ["Al", "Zr", "Zr"], "nearest_dopant_A": 2.1, "nearest_vacancy_A": 3.1}], "effective_polar_frequency_per_cm": 272, "ions'_part_of_the_permittivity_33": {"linear": 34.0, "between fields of ±1 MV/cm": 34.7}, "with_the_ions_clamped": {"e33_C_per_m2": 0.53, "C33_GPa": 432}, "ions'_part_of_e33_C_per_m2": {"linear": -3.2, "between strains of ±0.5%": -3.19}}}, "tetragonal (P4₂/nmc)": {"mean_static_permittivity": {"r²SCAN+rVV10": 35.4, "r²SCAN": 36.9, "PBEsol": 30.8, "LDA": 31.5, "HSE06": 31.5}, "static_permittivity's_principal_values": {"r²SCAN+rVV10": [19.6, 35.3, 51.3], "r²SCAN": [19.9, 35.8, 55.0], "PBEsol": [21.6, 31.7, 39.0], "LDA": [21.4, 30.6, 42.4], "HSE06": [20.1, 32.9, 41.4]}, "mean_optical_permittivity": {"r²SCAN+rVV10": 4.8, "r²SCAN": 4.77, "PBEsol": 5.22, "LDA": 5.22, "HSE06": 4.45}, "Hill_bulk_and_shear_moduli_GPa": {"r²SCAN+rVV10": [176, 53]}, "gap_eV": {"r²SCAN+rVV10": 4.16, "r²SCAN": 4.2, "PBEsol": 3.74, "LDA": 3.75, "HSE06": 5.37}, "lattice_constants_A": {"r²SCAN+rVV10": [5.184, 5.06, 5.058], "r²SCAN": [5.21, 5.071, 5.07], "PBEsol": [5.168, 5.052, 5.052], "LDA": [5.109, 5.014, 5.012], "HSE06": [5.194, 5.057, 5.057]}, "share_of_Hf_and_Zr_with_eight_bonds_of_those_that_vacancies_allow": {"r²SCAN+rVV10": 0.86, "r²SCAN": 0.76, "PBEsol": 0.62, "LDA": 0.71, "HSE06": 0.57}, "what_explains_them_in_r²SCAN+rVV10": {"volume_per_cation_site_A3": 33.17, "density_g_per_cm3": 5.716, "by_element": {"Al": {"coordination": 4.7, "bond_A": 1.849, "bader_charge_e": 2.59, "mean_born_charge_e": 3.17, "shift_against_O_pm_per_MV_per_cm": 0.32}, "Zr": {"coordination": 6.5, "bond_A": 2.142, "bader_charge_e": 2.69, "mean_born_charge_e": 5.29, "shift_against_O_pm_per_MV_per_cm": 1.73}, "O": {"coordination": 3.1, "bond_A": 2.09, "bader_charge_e": -1.38, "mean_born_charge_e": -2.59}}, "largest_shear_stress_that_the_held_shape_leaves_GPa": 0.7, "anions'_mean_tetragonal_shift_along_a_b_c_A": [0.3, 0.01, 0.03], "vacancies'_and_guest_anions'_sites": [{"what": "anion vacancy", "bonded_sites": ["Al", "Al", "Al", "Al"], "nearest_dopant_A": 2.1, "nearest_vacancy_A": 5.7}, {"what": "anion vacancy", "bonded_sites": ["Zr", "Zr", "Zr", "Zr"], "nearest_dopant_A": 4.1, "nearest_vacancy_A": 5.7}], "effective_polar_frequency_per_cm": 241, "ions'_part_of_the_permittivity_33": {"linear": 38.2, "between fields of ±1 MV/cm": 38.2}}}, "monoclinic (P2₁/c)": {"mean_static_permittivity": {"r²SCAN+rVV10": 18.8, "r²SCAN": 19.6, "PBEsol": 19.4, "LDA": 18.3, "HSE06": 19.5}, "static_permittivity's_principal_values": {"r²SCAN+rVV10": [16.3, 18.6, 21.5], "r²SCAN": [16.9, 19.3, 22.7], "PBEsol": [16.8, 19.2, 22.0], "LDA": [15.9, 18.3, 20.8], "HSE06": [16.8, 18.6, 23.1]}, "mean_optical_permittivity": {"r²SCAN+rVV10": 4.65, "r²SCAN": 4.62, "PBEsol": 5.04, "LDA": 5.04, "HSE06": 4.32}, "Hill_bulk_and_shear_moduli_GPa": {"r²SCAN+rVV10": [191, 81]}, "gap_eV": {"r²SCAN+rVV10": 4.0, "r²SCAN": 4.05, "PBEsol": 3.51, "LDA": 3.48, "HSE06": 5.24}, "lattice_constants_A": {"r²SCAN+rVV10": [5.289, 5.108, 5.144], "r²SCAN": [5.307, 5.125, 5.152], "PBEsol": [5.275, 5.1, 5.144], "LDA": [5.226, 5.058, 5.11], "HSE06": [5.294, 5.122, 5.135]}, "what_explains_them_in_r²SCAN+rVV10": {"angles_deg": [90.0, 90.0, 99.9], "volume_per_cation_site_A3": 34.23, "density_g_per_cm3": 5.54, "by_element": {"Al": {"coordination": 5.1, "bond_A": 1.908, "bader_charge_e": 2.59, "mean_born_charge_e": 3.37, "shift_against_O_pm_per_MV_per_cm": 0.54}, "Zr": {"coordination": 6.5, "bond_A": 2.13, "bader_charge_e": 2.68, "mean_born_charge_e": 5.17, "shift_against_O_pm_per_MV_per_cm": 0.55}, "O": {"coordination": 3.3, "bond_A": 2.099, "bader_charge_e": -1.38, "mean_born_charge_e": -2.55}}, "largest_shear_stress_that_the_held_shape_leaves_GPa": 2.4, "vacancies'_and_guest_anions'_sites": [{"what": "anion vacancy", "bonded_sites": ["Al", "Al", "Al", "Al"], "nearest_dopant_A": 2.1, "nearest_vacancy_A": 2.9}, {"what": "anion vacancy", "bonded_sites": ["Al", "Zr", "Zr"], "nearest_dopant_A": 2.1, "nearest_vacancy_A": 2.9}], "effective_polar_frequency_per_cm": 349, "ions'_part_of_the_permittivity_33": {"linear": 14.1, "between fields of ±1 MV/cm": 14.1}}}}, "changes": {"from": "ZrO2 with Al on 12.5% of the cation sites and compensating vacancies on 3.12% of the O sites, stress-free", "the tetragonal phase's mean static permittivity": {"r²SCAN+rVV10": 8.9, "r²SCAN": 9.1, "PBEsol": 2.7, "LDA": 5.5, "HSE06": 4.3, "methods_agree_on_the_sign": "yes", "note": "In at least one method the other case's tetragonal cell is far from its pure phase."}, "the monoclinic phase's mean static permittivity": {"r²SCAN+rVV10": -0.7, "r²SCAN": -0.9, "PBEsol": -0.7, "LDA": -0.6, "HSE06": 0.4, "methods_agree_on_the_sign": "no"}}, "r²SCAN+rVV10_structure_of_the_polar_phase": {"cell_A": [[10.484, 0.0, 0.0], [0.0, 10.022, 0.0], [0.0, 0.0, 10.097]], "fractional_positions": {"Al": "0.0035 0.9978 0.9895; 0.0300 0.7526 0.7419; 0.7742 0.0100 0.7371; 0.6912 0.7280 0.0081", "Zr": "0.9860 0.9861 0.5131; 0.0153 0.7716 0.2412; 0.9771 0.5047 0.9924; 0.9880 0.4997 0.4924; 0.0093 0.2545 0.7510; 0.0130 0.2560 0.2478; 0.7656 0.9846 0.2569; 0.7355 0.7675 0.5190; 0.7691 0.5055 0.7432; 0.7616 0.5007 0.2443; 0.7341 0.2576 0.9798; 0.7424 0.2613 0.4989; 0.4927 0.9892 0.0008; 0.4861 0.9911 0.5102; 0.5161 0.7600 0.7614; 0.5205 0.7569 0.2607; 0.4802 0.4823 0.9999; 0.4883 0.4934 0.5013; 0.5131 0.2504 0.7436; 0.5219 0.2548 0.2537; 0.2591 0.9874 0.7544; 0.2714 0.9912 0.2520; 0.2316 0.7530 0.9965; 0.2336 0.7565 0.5021; 0.2609 0.4916 0.7507; 0.2637 0.4906 0.2522; 0.2285 0.2548 0.0039; 0.2365 0.2582 0.5003", "O": "0.8868 0.8624 0.6670; 0.8669 0.8544 0.3839; 0.9069 0.9191 0.1170; 0.9335 0.6141 0.8194; 0.8201 0.5960 0.5696; 0.9328 0.5970 0.3124; 0.8113 0.6104 0.0715; 0.8617 0.3651 0.8615; 0.8915 0.3599 0.6163; 0.8639 0.3642 0.3659; 0.8807 0.3488 0.1107; 0.9034 0.0813 0.8616; 0.8251 0.0970 0.5893; 0.9290 0.0970 0.3346; 0.6194 0.8679 0.9028; 0.6415 0.9068 0.6486; 0.6205 0.8960 0.3881; 0.6640 0.8549 0.1412; 0.6754 0.6455 0.8434; 0.5713 0.6631 0.5857; 0.6796 0.6525 0.3438; 0.5617 0.6405 0.0880; 0.6110 0.3783 0.8736; 0.6390 0.3963 0.6234; 0.6155 0.3918 0.3722; 0.6347 0.3817 0.1180; 0.6767 0.1422 0.8150; 0.5695 0.1637 0.5649; 0.6891 0.1564 0.3268; 0.6170 0.1236 0.0878; 0.3611 0.8580 0.8791; 0.3849 0.8543 0.6308; 0.3686 0.8554 0.3802; 0.4021 0.8585 0.1279; 0.4282 0.5901 0.8256; 0.3167 0.5885 0.5702; 0.4297 0.5904 0.3257; 0.3120 0.5850 0.0709; 0.3575 0.3506 0.8736; 0.3863 0.3583 0.6239; 0.3683 0.3543 0.3757; 0.3865 0.3498 0.1262; 0.4315 0.0872 0.8269; 0.3196 0.0926 0.5812; 0.4383 0.0892 0.3277; 0.3302 0.0965 0.0765; 0.0886 0.8843 0.8800; 0.1334 0.8873 0.6316; 0.1158 0.8979 0.3777; 0.1541 0.8861 0.1273; 0.1782 0.6635 0.8141; 0.0630 0.6631 0.5777; 0.1777 0.6586 0.3245; 0.0650 0.6604 0.0739; 0.1071 0.3921 0.8735; 0.1345 0.3889 0.6257; 0.1161 0.3916 0.3747; 0.1321 0.3912 0.1243; 0.1703 0.1503 0.8288; 0.0716 0.1515 0.5807; 0.1846 0.1595 0.3209; 0.0631 0.1454 0.0719"}}, "notes_on_the_results": {"doubts": ["The polar phase's softest strain has a modulus of 34 GPa in r²SCAN+rVV10, 25 GPa in r²SCAN, 42 GPa in PBEsol, 50 GPa in LDA and 23 GPa in HSE06, so the constants d that involve it are uncertain.", "In r²SCAN, PBEsol, LDA and HSE06 the tetragonal cell has distorted with the cell's own period, and only 57 to 76% of the Hf and Zr that could have eight bonds keep them. That can halve its permittivity."]}, "run_times": ["one phase's search with PET-MAD, and its r²SCAN+rVV10 relaxations in our DFT code, 6 runs (94 atoms): 630 to 5,697 s each on 8 vCPUs (AMD EPYC, Intel Xeon).", "r²SCAN+rVV10 relaxations and responses to fields and strains, for 3 phases, in our DFT code (94 atoms): 4,142 s on 16 vCPUs (Intel Xeon).", "the phases relaxed again in r²SCAN, in our DFT code, with steps from PET-MAD (94 atoms): 212 s on 8 vCPUs (Intel Xeon).", "r²SCAN relaxations and responses to fields and strains, for 3 phases, in our DFT code (94 atoms): 2,809 s on 16 vCPUs (AMD EPYC 9755).", "the phases relaxed again in PBEsol, in our DFT code, with steps from PET-MAD (94 atoms): 102 s on 8 vCPUs (AMD EPYC).", "PBEsol relaxations and responses to fields and strains, for 3 phases, in our DFT code (94 atoms): 2,055 s on 16 vCPUs (AMD EPYC 9755).", "the phases relaxed again in LDA, in our DFT code, with steps from PET-MAD (94 atoms): 228 s on 8 vCPUs (Intel Xeon).", "LDA relaxations and responses to fields and strains, for 3 phases, in our DFT code (94 atoms): 767 s on 16 vCPUs (AMD EPYC).", "HSE06 relaxations and responses to fields and strains, for 3 phases, in our DFT code (94 atoms): 24,366 s on 16 vCPUs (Intel Xeon)."]}